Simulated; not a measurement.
{"formula": "Ti2Ag", "space_group": "I4/mmm", "property": "surface energy and work function", "of": {"face": "(0 0 1)", "terminations": ["Ti, with Ti at 1.86 Å beneath it as cut", "Ag, with Ti at 2.04 Å beneath it as cut"]}, "method": {"name": "r²SCAN on a slab", "program": "dft", "known_error": "In our r²SCAN tests, work functions were 0.2 eV too low on average and up to 0.7 (37 faces of 16 crystals), and five elements' mean surface energies within 21% of measurement; compounds' are untested."}, "notes": ["The surface stress is rough: in our test on one face of a metal, it went from 0.8 to 1.9 N/m with the mesh and the thickness.", "The cut breaks 46.4 Ti–Ag (2.91 Å) bonds per nm², for the two new faces together.", "The slab's two sides differ, so its energy and stress are their means, and any pair of numbers is in the order of the terminations.", "The slab is bare and stoichiometric. A learned potential (PET-OMat) chose its cut and starting positions, from which r²SCAN relaxed it, with its middle held. A reconstruction may have been missed, and no other thickness was tried."], "values": {"mean_surface_energy_J_per_m2": 1.42, "work_function_eV": [4.02, 3.72], "mean_tensile_surface_stress_averaged_over_directions_N_per_m": 1.9, "outer_atoms_move_out_from_slab_middle_A": [{"Ti": -0.05}, {"Ag": -0.01}]}, "structure": {"cell": {"a": 2.936, "c": 11.888}, "sites": [["Ti", "4e", 0, 0, 0.3284], ["Ag", "2a", 0, 0, 0]], "relaxed_in": "r²SCAN", "starting_structure": "a calculated one from the Materials Project", "slab": {"atoms": 9, "thickness_A": 17.8, "surface_cell": {"a": 2.94, "b": 2.94, "gamma": 90.0}}}, "ground_state": {"method": "r²SCAN", "program": "dft", "energy_above_hull_meV_per_atom": 0, "magnetic_order": "none"}, "run_times": {"this_property": ["The learned potential PET-OMat, first guess at the structure, which DFT may not use (3 atoms): 8 s on 4 vCPUs (AMD EPYC).", "The learned potential PET-OMat, screening and relaxations of candidate slabs, 3 runs (at most 112 atoms): from 23 s (1 face) to 74 s (13 faces) on 16 vCPUs (Intel Xeon), summing to 2.1 min.", "r²SCAN relaxation in a fixed cell, 4 runs (cell with vacuum): from 43 s (9 atoms, 169 k-points, 4 steps) to 5.9 min (36 atoms, 39 k-points, 4 steps) on 16 vCPUs (AMD EPYC), summing to 12 min.", "r²SCAN single point, 5 runs: from 42 s (3 atoms, 3,971 k-points) to 78 s (3 atoms, 4,256 k-points) on 4 vCPUs (Intel Xeon), summing to 5.3 min.", "r²SCAN single point, 3 runs (cell with vacuum): from 70 s (36 atoms, 95 k-points) to 2.2 min (18 atoms, 171 k-points) on 16 vCPUs, summing to 4.9 min.", "Together these used 5.4 vCPU-hours.", "These runs were for 4 cuts of its faces together."]}}